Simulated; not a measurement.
{"formula": "CuCo5O8", "space_group": "R-3m", "property": "electric field gradients and quadrupole couplings", "method": {"name": "r²SCAN+U (U = 2.3 eV on Co)", "program": "dft", "known_error": "In our tests on 74 crystals, none a known magnet or with a U, 83 quadrupole couplings lay typically 10% from the measured ones, but small ones can be far off, and in four salts with nearly degenerate d orbitals Fe's Mössbauer splittings were mostly 1.6 to 3 times too large."}, "notes": ["The gradients are for atoms at rest. Vzz is the tensor's principal value of largest size. A coupling is the size of eQVzz/h, for the isotope's tabulated quadrupole moment Q (Stone, IAEA, INDC(NDS)-0833, 2021). A site's number counts its element's sites in the structure's order.", "The gradients are those of the magnetic state, whose order, uneven filling of the orbitals or slight distortion can give a site a gradient or an asymmetry that the structure's symmetry forbids. Where it makes a site's atoms differ, the largest is given. An NQR line leaves out the hyperfine field of that order, which would split it.", "The remaining notes are on the crystal's structure and ground state.", "r²SCAN binds monovalent Cu in oxides too weakly against divalent Cu and the metal, by about 0.1 eV for each Cu atom in our test against measurement. So it makes Cu₂O unstable against CuO and Cu, though the real one is stable.", "r²SCAN+U can choose the wrong magnetic order, or give one to a crystal that really has none."], "caution": "The crystal's structure or ground state is in some doubt; see the notes after the results.", "values": {"sites": {"Cu": {"Vzz_1e21_V_per_m2": -1.19, "asymmetry": 0.0, "Vzz_axis": "along c", "isotope": "63Cu", "quadrupole_coupling_size_MHz": 6.31, "highest_NQR_line_MHz": 3.16}, "Co1": {"Vzz_1e21_V_per_m2": 1.8, "asymmetry": 0.0, "isotope": "59Co", "quadrupole_coupling_size_MHz": 18.2, "highest_NQR_line_MHz": 3.91}, "Co2": {"Vzz_1e21_V_per_m2": 1.2, "asymmetry": 0.48, "isotope": "59Co", "quadrupole_coupling_size_MHz": 12.1, "highest_NQR_line_MHz": 2.54}, "O1": {"Vzz_1e21_V_per_m2": -0.24, "asymmetry": 0.0, "isotope": "17O", "quadrupole_coupling_size_MHz": 0.15, "highest_NQR_line_MHz": 0.045}, "O2": {"Vzz_1e21_V_per_m2": -0.48, "asymmetry": 0.63, "isotope": "17O", "quadrupole_coupling_size_MHz": 0.296, "highest_NQR_line_MHz": 0.083}}}, "structure": {"cell": {"a": 5.727, "c": 14.156}, "sites": [["Cu", "3a", 0, 0, 0], ["Co", "6c", 0, 0, 0.3753], ["Co", "9d", 0.5, 0, 0.5], ["O", "6c", 0, 0, 0.2364], ["O", "18h", 0.1509, 0.8491, 0.0909]], "relaxed_in": "r²SCAN+U (U = 2.3 eV on Co)", "starting_structure": "a calculated one from the Materials Project"}, "ground_state": {"method": "r²SCAN+U", "program": "dft", "energy_above_hull_meV_per_atom": 8, "magnetic_order": "antiferromagnetic"}, "notes_on_the_results": {"notes": ["By Löwdin's projections, Cu's d orbitals hold 9.05 electrons, and dxy + dx²−y² − (dxz + dyz)/2 − dz² is +0.04, with z along the axis of Vzz. These counts move charge from anions to cations, so they compare only between sites with like neighbours, and to about 0.03 electron. A positive imbalance makes Vzz more positive, but uneven p orbitals, which aren't counted, often outweigh it.", "The remaining notes are on the crystal's structure and ground state.", "The crystal's relaxation began in space group C2/m with 28 atoms in the primitive cell, and ended within 0.03 Å of the higher symmetry of space group R-3m.", "One compound that might be among its lowest competing phases, Cu₅Co₁₉O₃₂ (structure by analogy, space group R3m, with 56 atoms in its primitive cell), went uncalculated, so the energy above the hull may be too low.", "The electrons with a U may settle in several states, and this is the lowest that a search found in this cell.", "The crystal has moments on Cu, which has no U, and in our tests on such compounds the gap in r²SCAN+U was typically a third of HSE06's."]}, "run_times": {"this_property": ["r²SCAN+U single point with electric field gradients (28 atoms, 196 k-points, spin-polarised): 41 s on 16 vCPUs (AMD EPYC).", "r²SCAN+U single point (28 atoms, 196 k-points, spin-polarised): 46 s on 16 vCPUs (AMD EPYC).", "Together these used 23 vCPU-minutes."]}}